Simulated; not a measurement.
{"material": "amorphous SiO₂/largely crystalline HfO₂ with an oxide layer of 75% Zr and 25% Ca", "family": "dipole layers between amorphous silica and largely crystalline hafnia", "design": {"dopant": "Zr", "codopant": "Ca", "share": 25}, "added_cations_1e14_per_cm2": {"Ca": 1.81, "Zr": 5.44}, "method": "Learned potentials made this structure. NEP89 quenched the two films, and PET-MAD relaxed them, and then, with every mass set to 25 u, melted the middle of the stack at 5000 K, held it at 3200 K for 4.5 ps, cooled it to 1400 K in 9 ps and then to 100 K, and relaxed it. r²SCAN at 500 eV (PAW, Γ point, dipole correction) then relaxed it for up to 12 steps, towards 0.12 eV/Å. Atoms tagged 0 stayed where the potentials put them, and those tagged 2 moved as one body. The undoped stacks' and crystalline oxides' values were calculated beforehand in the DFT code, with the same PAW files. A threshold shift is the vacuum step of a blank, which is the same stack with a layer of HfO₂, less this stack's.", "check_against_measurements": "This method missed its check: for six elements, differences between mean shifts were 0.32 V off, where 0.25 was allowed and predicting no change gives 0.44. That supports a large change's direction, and not its size. The other quantities are unchecked. No measured shift was compared for Ca. No measured shift was compared for Zr.", "limits": "There is no silicon channel, gate metal or fixed charge, and the layer was put at the interface by hand. The potentials have no explicit long-range electrostatics. PET-MAD's energies favour large dipoles more than r²SCAN's do, so it probably exaggerates differences between layers. The slab's free faces can set its gap. The melt's height is fixed by an assumed volume for each oxide, which the added thickness mostly repeats.", "note": "This is one small glass. Its step scatters from glass to glass by 0.6 to 1.2 V, depending on the layer, so only the mean of many is a prediction. A state's shares are as the DFT code divides it among the atoms, and another division would give other shares.", "zero_of_the_shifts": "The blank only adds HfO₂ to HfO₂, which should shift nothing, yet its vacuum step lies 0.26 ± 0.05 V from that of the stack with no layer, for an unknown cause. So the zero of these shifts is unsure by about that much, and those from the blank were mostly more negative than the measured ones.", "threshold_shift_of_all_cells_V": {"mean": -0.308, "standard_error": 0.065, "cells": 126, "mean_from_the_stack_with_no_layer": -0.053}, "r2SCAN": {"vacuum_step_hafnia_less_silica_eV": -1.017, "slab_gap_eV": 3.886, "highest_filled_state_shares": {"Si": 0.04, "O": 0.93, "Hf": 0.0, "Zr": 0.02, "Ca": 0.02}, "lowest_empty_state_shares": {"Si": 0.0, "O": 0.44, "Hf": 0.51, "Zr": 0.05, "Ca": 0.0}, "threshold_shift_V": -0.835, "largest_force_left_eV_per_angstrom": 0.117, "dopants": {"Ca": {"effective_coordination_number": 4.89, "oxygen_bond_angstrom": 2.349, "share_of_its_oxygens_on_Si": 0.56, "share_of_its_oxygens_on_Hf": 0.44}, "Zr": {"effective_coordination_number": 4.69, "oxygen_bond_angstrom": 2.052, "share_of_its_oxygens_on_Si": 0.18, "share_of_its_oxygens_on_Hf": 0.64}}, "Si_O_Si_bridges": 45, "oxygens_on_one_Si": 6, "O_O_bonds": 0}, "structure_from_the_learned_potentials": {"cell_angstrom": [10.5, 10.5, 29.0], "elements": "Si Si Si O O O O O Si O O O O O O O O O Si O Si O O O Si O O O O O Si O Si O O Si Si O Si Si Si O O O Si O O O Si O O Si O Si Si O O O O O O O O Si O O O Si Si O Si Si Hf O O Hf Hf O Hf O O O O O O Hf O Hf O Hf Hf O O Hf Hf O O O O Hf O O Hf O O O O Hf Hf Hf O Hf O O O O O Hf O O O O O Hf O Hf Hf O Hf O O O Hf O Hf O O O O O Hf O O O O O O O O O O Zr Zr O O Ca O O O Zr O Ca O Zr Zr Zr", "tags": "1010001100100101101101001010101101011000111101100110110100011001010110001221222122211212222212121222111211211122111121211121212211112222212111211111111111111111111111", "positions_angstrom": [[6.143, 9.355, 10.534], [5.356, 6.507, 5.857], [5.557, 1.541, 9.123], [4.18, 5.397, 5.696], [1.628, 4.806, 5.624], [1.114, 8.47, 7.791], [4.896, 2.183, 10.44], [5.708, 3.763, 12.3], [8.049, 5.33, 6.069], [6.78, 2.412, 8.522], [0.962, 2.188, 13.129], [6.089, 2.103, 6.005], [2.906, 4.525, 7.92], [3.748, 10.329, 15.15], [0.042, 10.028, 5.992], [9.518, 3.725, 12.127], [6.677, 6.004, 12.057], [6.75, 5.894, 5.263], [3.362, 5.489, 9.187], [9.546, 0.609, 12.32], [1.043, 8.726, 6.199], [5.692, 8.056, 9.676], [2.514, 9.02, 5.639], [9.442, 9.755, 8.325], [0.028, 1.82, 9.486], [4.476, 9.098, 7.543], [5.421, 0.214, 17.2], [7.927, 3.803, 6.577], [1.496, 10.051, 12.576], [8.487, 1.21, 6.774], [9.764, 4.422, 10.642], [1.021, 1.235, 10.626], [0.017, 8.71, 8.949], [10.463, 5.802, 11.129], [3.513, 2.834, 5.983], [0.664, 0.891, 12.182], [0.293, 3.664, 13.255], [0.571, 7.324, 5.538], [4.574, 1.642, 6.356], [4.758, 7.742, 8.377], [5.572, 2.196, 11.909], [9.001, 1.336, 9.93], [6.07, 0.083, 9.518], [5.245, 9.35, 11.86], [0.358, 5.767, 5.977], [0.13, 3.416, 9.718], [0.776, 9.06, 10.314], [5.62, 6.753, 7.439], [9.351, 6.058, 8.503], [2.237, 5.284, 10.304], [8.698, 4.991, 9.575], [4.083, 9.208, 5.962], [4.726, 5.278, 10.137], [1.505, 5.858, 11.592], [9.804, 0.37, 7.196], [9.613, 7.423, 9.271], [4.896, 7.964, 5.238], [0.142, 5.61, 7.598], [4.504, 1.344, 7.961], [7.716, 9.577, 11.084], [4.072, 5.764, 12.76], [0.369, 1.413, 7.901], [4.37, 0.25, 5.538], [5.27, 5.308, 11.74], [9.456, 5.36, 5.242], [0.589, 9.019, 19.295], [3.315, 7.041, 8.543], [0.871, 8.659, 11.914], [8.329, 0.636, 11.255], [8.207, 6.273, 7.389], [3.06, 4.377, 6.297], [7.349, 2.369, 6.985], [8.15, 5.729, 19.497], [9.905, 5.209, 23.706], [6.408, 8.016, 23.762], [7.187, 9.385, 19.952], [1.158, 9.167, 23.33], [9.907, 10.459, 23.707], [8.156, 3.916, 23.335], [1.954, 7.368, 12.0], [1.157, 7.697, 21.94], [1.155, 5.172, 21.748], [2.906, 5.209, 23.702], [8.082, 9.105, 16.341], [6.369, 6.659, 20.092], [2.907, 1.333, 22.232], [7.658, 5.667, 17.56], [8.159, 9.166, 23.335], [6.404, 2.766, 23.762], [6.406, 1.33, 22.237], [1.156, 3.917, 23.33], [8.154, 2.445, 21.948], [6.461, 1.15, 20.095], [2.908, 6.583, 22.232], [8.154, 2.246, 19.367], [4.665, 10.422, 21.749], [6.1, 5.26, 15.621], [2.908, 8.019, 23.757], [4.662, 5.173, 21.75], [4.657, 3.916, 23.332], [4.546, 5.182, 17.998], [1.586, 5.057, 18.722], [9.545, 9.045, 17.756], [8.157, 7.696, 21.946], [3.236, 2.939, 15.717], [9.417, 3.967, 19.356], [8.156, 5.17, 21.752], [1.268, 7.113, 19.102], [6.997, 7.018, 16.015], [6.239, 3.97, 17.335], [4.659, 7.697, 21.944], [9.904, 1.33, 22.235], [2.993, 6.82, 20.148], [2.125, 5.257, 15.997], [1.068, 7.014, 14.467], [6.952, 3.917, 19.319], [8.156, 10.42, 21.752], [3.919, 9.094, 16.806], [6.406, 5.207, 23.709], [10.1, 1.606, 20.073], [4.625, 2.624, 18.09], [7.788, 2.332, 17.443], [1.155, 10.422, 21.748], [1.229, 0.463, 19.044], [9.91, 8.018, 23.758], [4.645, 6.966, 18.981], [4.66, 9.167, 23.333], [1.154, 2.446, 21.941], [0.74, 3.692, 19.915], [6.254, 2.612, 15.624], [5.475, 7.795, 17.201], [10.038, 6.398, 20.115], [6.408, 6.58, 22.236], [4.657, 2.447, 21.943], [9.906, 6.582, 22.234], [6.407, 10.457, 23.711], [2.908, 10.459, 23.701], [1.578, 2.588, 18.454], [2.905, 2.769, 23.756], [3.816, 7.895, 14.969], [4.563, 0.837, 19.14], [2.902, 1.252, 20.169], [9.907, 2.768, 23.759], [8.276, 8.013, 19.043], [2.988, 10.433, 18.048], [1.502, 4.772, 12.856], [0.076, 0.209, 17.436], [0.003, 7.214, 17.323], [8.64, 6.378, 14.908], [4.664, 1.507, 13.039], [6.35, 0.14, 14.678], [7.208, 0.524, 16.475], [0.02, 5.984, 15.653], [8.121, 0.033, 18.6], [5.304, 9.218, 19.384], [8.049, 7.63, 12.723], [6.412, 7.95, 14.298], [10.011, 8.276, 12.546], [10.154, 4.099, 14.651], [4.563, 1.692, 15.056], [2.903, 7.711, 17.84], [7.413, 4.433, 13.949], [7.088, 1.555, 11.806], [5.078, 9.304, 13.844], [2.905, 6.254, 14.399], [2.921, 3.875, 17.458]]}, "structure_after_r2SCAN": {"cell_angstrom": [10.5, 10.5, 29.0], "elements": "Si Si Si O O O O O Si O O O O O O O O O Si O Si O O O Si O O O O O Si O Si O O Si Si O Si Si Si O O O Si O O O Si O O Si O Si Si O O O O O O O O Si O O O Si Si O Si Si Hf O O Hf Hf O Hf O O O O O O Hf O Hf O Hf Hf O O Hf Hf O O O O Hf O O Hf O O O O Hf Hf Hf O Hf O O O O O Hf O O O O O Hf O Hf Hf O Hf O O O Hf O Hf O O O O O Hf O O O O O O O O O O Zr Zr O O Ca O O O Zr O Ca O Zr Zr Zr", "tags": "1010001100100101101101001010101101011000111101100110110100011001010110001221222122211212222212121222111211211122111121211121212211112222212111211111111111111111111111", "positions_angstrom": [[6.198, 9.393, 10.415], [5.356, 6.507, 5.857], [5.593, 1.487, 9.097], [4.18, 5.397, 5.696], [1.628, 4.806, 5.624], [1.114, 8.47, 7.791], [4.91, 1.989, 10.454], [5.674, 3.722, 12.191], [8.049, 5.33, 6.069], [6.78, 2.412, 8.522], [1.02, 2.194, 13.105], [6.089, 2.103, 6.005], [2.906, 4.525, 7.92], [3.919, 10.424, 15.016], [0.042, 10.028, 5.992], [9.595, 3.746, 12.116], [6.756, 5.906, 11.906], [6.75, 5.894, 5.263], [3.389, 5.482, 9.157], [9.599, 0.621, 12.309], [1.043, 8.726, 6.199], [5.725, 8.043, 9.653], [2.514, 9.02, 5.639], [9.442, 9.755, 8.325], [0.066, 1.827, 9.481], [4.476, 9.098, 7.543], [5.669, 0.356, 16.909], [7.927, 3.803, 6.577], [1.56, 10.065, 12.539], [8.487, 1.21, 6.774], [9.821, 4.428, 10.625], [1.068, 1.248, 10.608], [0.017, 8.71, 8.949], [10.515, 5.823, 11.084], [3.513, 2.834, 5.983], [0.719, 0.9, 12.165], [0.39, 3.68, 13.233], [0.571, 7.324, 5.538], [4.574, 1.642, 6.356], [4.758, 7.742, 8.377], [5.599, 2.13, 11.912], [9.048, 1.343, 9.921], [6.235, 0.041, 9.313], [5.203, 9.556, 11.645], [0.358, 5.767, 5.977], [0.176, 3.425, 9.693], [0.805, 9.086, 10.281], [5.62, 6.753, 7.439], [9.351, 6.058, 8.503], [2.288, 5.247, 10.283], [8.726, 4.987, 9.58], [4.083, 9.208, 5.962], [4.786, 5.232, 10.014], [1.561, 5.873, 11.541], [9.804, 0.37, 7.196], [9.601, 7.429, 9.272], [4.896, 7.964, 5.238], [0.142, 5.61, 7.598], [4.504, 1.344, 7.961], [7.751, 9.594, 11.044], [4.132, 5.799, 12.583], [0.369, 1.413, 7.901], [4.37, 0.25, 5.538], [5.322, 5.261, 11.61], [9.456, 5.36, 5.242], [0.784, 9.152, 18.995], [3.315, 7.041, 8.543], [0.939, 8.68, 11.874], [8.38, 0.646, 11.244], [8.207, 6.273, 7.389], [3.06, 4.377, 6.297], [7.349, 2.369, 6.985], [8.336, 5.861, 19.171], [10.072, 5.342, 23.394], [6.575, 8.148, 23.449], [7.361, 9.489, 19.654], [1.325, 9.3, 23.018], [10.074, 10.592, 23.395], [8.322, 4.049, 23.023], [2.026, 7.392, 11.887], [1.324, 7.83, 21.628], [1.322, 5.305, 21.436], [3.072, 5.342, 23.389], [8.311, 9.163, 16.065], [6.551, 6.797, 19.786], [3.074, 1.466, 21.919], [7.897, 5.766, 17.224], [8.326, 9.299, 23.022], [6.57, 2.899, 23.45], [6.573, 1.463, 21.925], [1.323, 4.05, 23.018], [8.321, 2.578, 21.636], [6.627, 1.306, 19.781], [3.074, 6.716, 21.92], [8.336, 2.381, 19.057], [4.832, 10.555, 21.437], [6.205, 5.426, 15.369], [3.074, 8.152, 23.445], [4.829, 5.306, 21.438], [4.824, 4.049, 23.02], [4.714, 5.236, 17.753], [1.761, 5.166, 18.486], [9.751, 9.139, 17.493], [8.324, 7.829, 21.634], [3.284, 3.066, 15.409], [9.593, 4.098, 19.081], [8.323, 5.302, 21.439], [1.448, 7.227, 18.844], [7.162, 7.162, 15.675], [6.445, 4.113, 17.011], [4.826, 7.83, 21.631], [10.071, 1.463, 21.922], [3.168, 6.92, 19.865], [2.267, 5.402, 15.797], [1.225, 7.168, 14.32], [7.122, 4.044, 19.005], [8.323, 10.553, 21.44], [4.156, 9.154, 16.601], [6.573, 5.34, 23.397], [10.282, 1.73, 19.76], [4.792, 2.662, 17.57], [7.992, 2.457, 17.14], [1.322, 10.555, 21.436], [1.415, 0.593, 18.7], [10.077, 8.151, 23.446], [4.819, 6.992, 18.706], [4.827, 9.3, 23.02], [1.321, 2.578, 21.628], [0.914, 3.782, 19.625], [6.46, 2.815, 15.292], [5.697, 7.845, 16.98], [10.2, 6.548, 19.814], [6.575, 6.713, 21.923], [4.824, 2.58, 21.63], [10.073, 6.714, 21.921], [6.574, 10.59, 23.398], [3.075, 10.592, 23.388], [1.708, 2.707, 18.117], [3.072, 2.902, 23.444], [4.024, 8.019, 14.768], [4.752, 0.946, 18.859], [3.084, 1.449, 19.847], [10.074, 2.901, 23.447], [8.446, 8.124, 18.753], [3.186, 10.551, 17.774], [1.561, 4.799, 12.804], [0.226, 0.335, 17.13], [0.172, 7.309, 17.083], [8.777, 6.444, 14.595], [4.796, 1.436, 13.108], [6.619, 0.24, 14.484], [7.51, 0.599, 16.191], [0.124, 6.096, 15.418], [8.311, 0.13, 18.326], [5.476, 9.391, 19.05], [8.154, 7.56, 12.454], [6.559, 8.111, 14.002], [10.083, 8.304, 12.508], [10.287, 4.128, 14.633], [4.723, 1.798, 15.217], [3.085, 7.8, 17.585], [7.454, 4.414, 13.727], [7.152, 1.574, 11.777], [5.226, 9.56, 13.638], [3.064, 6.409, 14.228], [3.038, 4.001, 17.151]]}, "run_times": ["melt and quench of 2 cells with the learned potential PET-MAD, 64 runs (166 atoms): 1,982 to 6,646 s each on 4 vCPUs (AMD EPYC, Intel Xeon).", "r²SCAN relaxation, 126 runs (166 atoms): 110 to 870 s each on 16 vCPUs (AMD EPYC, Intel Xeon).", "HSE06 single point, 4 runs (166 atoms): 451 to 991 s each on 16 vCPUs (AMD EPYC, Intel Xeon)."]}